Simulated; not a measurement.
{"formula": "Sr2CuZnGa2", "space_group": "Ibam", "property": "optical response and colour of a metal", "method": {"name": "r²SCAN", "program": "dft", "known_error": "In our tests on 21 metals, its reflectance near 633 nm missed the measured one by 4 percentage points in the median, but by 19 to 28 in copper, TiN and AuAl₂, and in an earlier test by 38 in VN."}, "notes": ["The spectrum is that of independent particles, without local fields or spin–orbit coupling. The free electrons' damping isn't calculated, but taken as 0.1 eV. The transitions between bands are smeared by 0.1 eV, and their lifetimes, which would smooth peaks and dips, are left out.", "A reflectance is a flat surface's at normal incidence, and the colour is that of its mirror reflection in daylight. They and ε are means over polarisations. The film is free-standing and has that mean ε, and the sunlight is AM1.5G. The sphere is far smaller than the wavelength, and a value for a range is a mean over photon energy.", "The lowest plasmon is taken as the first energy at which ε₁ rises through zero with an ε₂ under 2, or under 5 if that zero is sharp. The strongest peak of energy loss can lie far higher. Over 8 eV ε₁ often grazes zero, so the plasmon can be many eV wide, and another zero could have counted. Its energy hasn't been tested against measurement."], "values": {"unscreened_plasma_energy_of_free_electrons_eV": 3.76, "least_unscreened_plasma_energy_over_polarisations_eV": 1.51, "polarisation_of_plasmon_and_onset": "along a", "lowest_plasmon_eV": 11.21, "interband_onset_eV": null, "reflectance_percent": {"450 nm": 59, "550 nm": 60, "633 nm": 61, "650 nm": 61}, "permittivity_at_633_nm": {"ε1": -3.4, "ε2": 22}, "interband_ε2": {"0.5 eV": 39, "0.75 eV": 19, "1 eV": 18, "1.25 eV": 15, "1.5 eV": 14, "2 eV": 21, "3 eV": 6.7, "5 eV": 4.7}, "plasmonic_quality_−ε1/ε2_at_633_nm": 0.16, "colour_CIELAB": {"L*": 82, "a*": 0, "b*": 1, "C*": 1}, "sunlight_absorbed_by_an_opaque_piece_percent": 41, "daylight_through_a_10_nm_film_percent": 25, "width_of_hyperbolic_range_eV": 0.0, "absorption_of_a_small_sphere_in_water_um2_per_um3": {"400 to 700 nm": 23, "700 to 1350 nm": 6.4}, "mean_interband_ε2_from_800_to_2500_nm": 19}, "structure": {"cell": {"a": 6.279, "b": 14.518, "c": 6.272}, "sites": [["Sr", "8j", 0.2482, 0.3393, 0], ["Cu", "4a", 0, 0, 0.25], ["Zn", "4b", 0.5, 0, 0.25], ["Ga", "8j", 0.2397, 0.0908, 0]], "relaxed_in": "r²SCAN", "starting_structure": "a calculated one from the Alexandria database"}, "ground_state": {"method": "r²SCAN", "program": "dft", "energy_above_hull_meV_per_atom": 47, "magnetic_order": "none"}, "notes_on_the_results": {"notes": ["The free electrons' plasma energy is 3.76 eV (4.6 along a, 1.5 along b and 4.3 along c). The plasmon is given for light polarised along a, where the crystal conducts best. That polarisation's ε₁ first rises through zero at 1.55 eV, but with an ε₂ of 18 that is too damped to count as a plasmon. The lowest zero that is sharp, or has little loss, is the plasmon at 11.21 eV.", "Up to 8 eV, the mean ε₂ of the transitions between bands has local peaks of 24 at 1.8 eV and 7.1 at 4.0 eV. For light polarised along a, the ε₂ of the transitions between bands is already over 1 at 0.3 eV, the lowest energy that is looked at, so no onset is given. A clear window, in which it stays under 1 just above the plasmon, is looked for only where the plasmon lies under 5 eV.", "At 633 nm, by axis, ε is −8.4 + 16i along a, 5.0 + 33i along b and −6.8 + 17i along c. Depending on the polarisation, it reflects 63% along a, 59% along b and 60% along c, a contrast of 3 points by the unrounded values.", "The absorption of a small sphere of it in water has no strong, clear peak between 0.5 and 5 eV, but rises to 100 μm² per μm³ by 5 eV. The sphere's plasmon needs ε₁ near −3.5 and a small ε₂.", "From 0.31 eV to 2.04 eV, ε₁ is negative for one polarisation and positive for another, and that is the widest of several such stretches. But to count as hyperbolic it has to be larger in size than ε₂ in both, and no such range is 0.05 eV wide. Within that stretch it comes nearest at 0.80 eV, where ε is −37 + 18i along a, 17 + 22i along b and −39 + 21i along c."]}, "run_times": {"this_property": ["r²SCAN single point with independent-particle optics (12 atoms, 200 k-points, 100-point k-mesh for the optics, 178 bands, k·p interpolation between the k-points): 2.0 min on 4 vCPUs (AMD EPYC)."]}}